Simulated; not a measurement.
{"fragment": "H", "formula": "H", "covered_by": "H*, 8 in the cell, or 4.6 a nm²", "face": "Mo(110)", "about": "Part of a network of reactions for the thermal atomic layer deposition of Mo on itself. The slab was cut from the crystal at rev-vdW-DF2's lattice (a = 3.149 Å), and is 6.7 Å thick, with its lowest 50% of atoms held. In rev-vdW-DF2's tests of this slab with Cl, CO and an adatom, a finer k-mesh than the energies' moved an energy of adsorption by up to 0.03 eV (1.5%), a wider cell (where the site was the same) by 0.02 eV (0.8%), and more held layers by 0.02 eV (0.9%), where the percentages are of those energies' mean size. ", "method": "Plane-wave PAW DFT in our DFT code. rev-vdW-DF2 made the structures and vibrations, from starts that learned potentials proposed, and r²SCAN+rVV10, optB88-vdW and RPBE are single points on those structures. optB88-vdW is close kin to rev-vdW-DF2, so their agreement shows little. RPBE has no dispersion, so it binds large fragments too weakly, to the slab and to each other. A star marks what is adsorbed. Energies are electronic, with no zero-point energy unless they say so. PET-MAD ran with D3 dispersion. The slab is Mo100, with its lowest 50 atoms held, in a cell of 1.75 nm² by 20 Å, with a dipole correction. Its k-mesh is 2×2 shifted for structures and 3×3 for energies, which are extrapolated from a Gaussian smearing of 0.2 eV. Each energy had a search for lower electronic states. rev-vdW-DF2's also tested for a magnet, and the other methods have spin only where it found one. In a bond or a structure the slab's atoms are marked (s) and the layer's (l), and z is from the slab's highest atom under the layer alone. Atoms count as bonded within 1.22 times the sum of their covalent radii plus 0.1 Å, and hollows of different stacking aren't told apart. Wavenumbers are with the slab held still, so by the reduced mass the stretch of a bond to one of its atoms is too low, by up to about half where that atom is much the lighter. The layer is held still too, so the stretch of a heavy atom's bond to one of its light atoms can be several times too low. The layer's copies are spectators, and whatever the equation names is added to them. Every structure has that same count, which stay whole on the slab but are arranged anew, and its energy is taken against the layer alone, as its own search arranged it, which needn't be the lowest way. What is added can squeeze the spectators into the rest of a small cell, which can cost more than on a wide face at this coverage. Only a metal atom that is added, bare or in a complex, may bond to spectators, and not if one of its ligands is their like. Any other bond to one counts as another species, and so as another step. Whether such a layer would form, or last at a process's temperature, isn't tested here.", "the_layer_alone_in_rev-vdW-DF2": {"copies_by_their_bonds": {"H to 3 Mo": 8}}, "known_errors": ["Against 9 binding energies of H, O and small molecules on Ru, Rh and Ir, derived from measurements, the mean absolute error was 0.33 eV (29% of the mean size) in rev-vdW-DF2, 0.49 (43%) in r²SCAN+rVV10, 0.33 (29%) in optB88-vdW and 0.29 (25%) in RPBE. In rev-vdW-DF2, all of them were too strong. RPBE's error is mostly that of NH₃ and two alkanes, which it binds too weakly or not at all. In rev-vdW-DF2, 7 differences between them of over 0.2 eV (0.61 on average) were 25% off, and 100% had the right sign. So rev-vdW-DF2 missed our pass mark (0.2 eV and 25%, with differences under 50% off and 85% right in sign). Trends between faces are barely tested. No measured case had a halogen, a precursor or a large ligand, or was on Mo or a compound.", "That check is of clean faces. Among spectators only two values were checked, water's binding among O on Ru and CO's barrier to burning among O on Rh (with 0.44 of a layer, against the measured 0.5), and the mean absolute error was 0.18 eV (20% of the mean size) in rev-vdW-DF2, 0.33 (37%) in r²SCAN+rVV10, 0.18 (21%) in optB88-vdW and 0.27 (30%) in RPBE. These are too few for a pass.", "A lower arrangement may exist. A fragment that is no step's reactant has seldom had such a start.", "Of 161 random states and tops on covered faces, a search twice as long from another seed found one lower by over 0.1 eV for 29 (18%), by 1.12 eV at most, and only a higher one for 25. It found one for 1 of the 2 that had none.", "In 14 random cases with no spin in the narrower cells, VASP's r²SCAN+rVV10 gave the saddles' heights over their two ends within 0.008 eV of this program's on average (1.0% of their mean size), and 0.04 eV at worst."], "search": "The learned potential PET-MAD relaxed 56 starts, and then 32 changes to the lowest. Another learned potential relaxed the lowest again. DFT relaxed 4 of the proposed structures.", "reaction": "0.5 H2(g) → H*", "its_energy_eV": {"covered": {"rev-vdW-DF2": -0.74, "r²SCAN+rVV10": -0.86, "optB88-vdW": -0.7, "RPBE": -0.61, "range": "0.25 eV, 34% of their mean size (0.16 eV without RPBE)", "signs": "agree"}, "clean": {"rev-vdW-DF2": -0.7, "r²SCAN+rVV10": -0.81, "optB88-vdW": -0.67, "RPBE": -0.58}}, "rise_from_the_clean_face_eV": {"rev-vdW-DF2": -0.03, "r²SCAN+rVV10": -0.04, "optB88-vdW": -0.03, "RPBE": -0.03, "range": "0.01 eV, of values near zero (0.01 eV without RPBE)", "signs": "too near zero to tell"}, "in_rev-vdW-DF2": {"bonded": "H to 3 Mo", "bonded_on_the_clean_face": "H to 3 Mo", "bonds_to_the_slab_Å": {"H1–Mo(s)": [1.94, 2.02, 2.03]}, "bader_charge_e": -0.45, "work_function_eV": {"the_layer_alone": 4.85, "with_it": 4.85}, "wavenumbers_cm-1": "786 823 1161", "to_the_nearest_spectators_Å": ["H1–H(l) 2.75", "H1–H(l) 3.14", "H1–H(l) 4.47"], "structure_Å": "H1 0.00 0.00 1.06; Mo(s) -0.35 -1.68 -0.02; Mo(s) -1.28 0.92 -0.05; Mo(s) 1.45 0.91 -0.01; H(l) 2.75 0.01 1.09; H(l) -1.81 -2.56 1.08; H(l) -3.64 2.59 1.06"}, "notes": ["Some of the clean face's values are from a cell of another width."], "run_times": ["a search for a fragment's layers with the learned potential PET-MAD (142 atoms): 2,122 s on 16 vCPUs (AMD EPYC).", "anneals by molecular dynamics, and relaxations with a learned potential, and not DFT (108 atoms): 107 s on one shared H100.", "relaxations with a learned potential, and not DFT, 2 runs (108 to 109 atoms): 1 to 2 s each on one shared H100.", "rev-vdW-DF2 relaxation of a slab in our DFT code, 8 runs (108 to 109 atoms): 70 to 119 s each on 16 vCPUs (AMD EPYC).", "rev-vdW-DF2 single point on a slab in our DFT code, with a search for lower electronic states, 4 runs (108 to 109 atoms): 39 to 361 s each on 16 vCPUs (AMD EPYC).", "a search for a fragment's poses with the learned potential PET-MAD (101 atoms): 42 s on 16 vCPUs (AMD EPYC).", "a search for a fragment's poses among spectators with the learned potential PET-MAD (109 atoms): 115 s on 16 vCPUs (AMD EPYC).", "r²SCAN+rVV10 single point on a slab in our DFT code, with a search for lower electronic states, 2 runs (108 to 109 atoms): 195 to 196 s each on 16 vCPUs (AMD EPYC).", "optB88-vdW single point on a slab in our DFT code, with a search for lower electronic states, 2 runs (108 to 109 atoms): 62 to 70 s each on 16 vCPUs (AMD EPYC).", "RPBE single point on a slab in our DFT code, with a search for lower electronic states, 2 runs (108 to 109 atoms): 56 to 66 s each on 16 vCPUs (AMD EPYC).", "rev-vdW-DF2 force constants of an adsorbate by finite differences in our DFT code (109 atoms): 146 s on 16 vCPUs (AMD EPYC)."]}